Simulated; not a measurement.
{"property": "capture of carriers at a defect's level", "host": "β-Ga₂O₃", "formula": "Ga2O3", "space_group": "C2/m", "defect": "Ge on a site of Ga next to Ti on a site of Ga", "symbol": "Ge_Ga–Ti_Ga", "level": "(+2/+1)", "lies_on": "site 1 of Ga's 2 kinds (4 O at a mean 1.84 Å in the crystal) and site 2 of Ga's 2 kinds (6 O at a mean 2.00 Å in the crystal)", "series": ["Capture at the levels of Ge_Ga–Ti_Ga in β-Ga₂O₃", "Capture at the (+2/+1) level of Ge_Ga in β-Ga₂O₃, alone and with a neighbouring defect", "Capture at the (+2/+1) level of Ti_Ga in β-Ga₂O₃, alone and with a neighbouring defect"], "method": "Every value is calculated by DFT, and not measured, in our plane-wave PAW DFT code. Each is under its method's name: the screened hybrid HSE06; DD-r²SCAN, which is r²SCAN with a share of 1/ε∞ = 0.265 of unscreened exact exchange; the middle-range hybrid HISS; or plain r²SCAN, whose gap is too narrow. The cell has 170 sites, on r²SCAN's lattice, with one mean-value k-point and smooth cutoffs centred on 510 eV (HSE06 and HISS) and 540 eV (DD-r²SCAN and r²SCAN). Each charge's start came from a search of many sites, shapes and spins in r²SCAN and HSE06, on an earlier build. HSE06 relaxed those starts. To find two states that a downhill path joins, one charge's structure is then given the other charge and relaxed. Each method relaxed both states at those spins, and followed each along the line through the minima, with closed shells kept unpolarised. Lower electronic states were searched for at both minima's structures, and not at the other points. The points take a looser SCF tolerance than the default, which moved a test's energy by under 0.2 meV. Where the carrier leaves its orbital on the defect, the difference of the two curves is extended as a straight line. Levels have Kumagai and Oba's correction (Phys. Rev. B 89, 195205), and count from that method's own band edges. The ions beyond the cell are added, as a second vibration that a point charge displaces, to the relaxation energies, Huang–Rhys factors, light, barriers and cross-sections. Cross-sections follow Alkauskas, Yan and Van de Walle (Phys. Rev. B 90, 075202), on each method's anharmonic curves. All take HSE06's electron–phonon coupling with the bands within 26 meV of the edge, uncorrected for the cell's charge, and a point charge's Sommerfeld factor at HSE06's harmonic mean mass. That analysis is by our own code. There is no spin–orbit coupling, dispersion term, vibrational entropy or narrowing of the gap by vibrations.", "lab_check": {"result": "This kind missed most of the marks that were set before it was compared with measurements. Only its levels passed. The figures are HSE06's, mostly for Si, Ge and GaN, and no gate oxide or silicon nitride was checked.", "levels": "Passed in HSE06 and DD-r²SCAN, and missed in the other two. 55 of 57 were found, and missed by 0.13 eV on average (10% of the gap), and by up to 0.67. DD-r²SCAN's missed by 0.13, HISS's by 0.18 and r²SCAN's by 0.28. Differences within a host missed by 0.14 eV, which is 90% of their mean size, though those over 0.2 eV had the right sign in 93% of pairs. The only three in oxides (Ga₂O₃ and ZnO) were all about 0.4 eV too shallow (34 to 71% of their depth). HSE06's gaps of GaN and AlN are 8% too narrow, and the other hybrids' 5 to 16% too wide. Oxides' gaps may be further off.", "relaxation_energies": "Missed. 20 were too large by 0.17 eV on average (53% of the measured mean), as an offset and not a factor, and the other hybrids' were larger still. In GaN about 0.07 eV of that comes from how the measured ones are defined. Changes within a host were good to 28%, and those over 0.1 eV had the right sign in 96% of pairs. Ten phonon energies were 37% too low, largely as they leave out the ions beyond the cell.", "light": "Missed. All 16 energies were too low, by 0.45 eV on average (17%; DD-r²SCAN's missed by 12% and HISS's by 11%) and by up to 1.3 in ZnO, though changes over 0.2 eV within a host all had the right sign. Ten widths in GaN were within 11% on average, but their order was unreliable.", "cross_sections": "Missed badly. 30 of 44 got a value. The 16 that release under three times their relaxation energy were off by a median factor of 10, and by up to 10⁵. The other 14 were off by a median factor of about 6,000, and by up to 10¹⁰ or more, nearly all too low, as were all 7 at attractive centres.", "barriers": "Missed. The cross-sections' own had a value for only 11, which missed by 0.02 eV on average, or as much as their size. Of the 16 classical barriers on the curves, 8 were under 0.1 eV, and the rest were 0.12 to 2.3 eV. So a high barrier or a small cross-section here doesn't show that the real capture is slow."}, "known_error": "A random sample, of 69 levels of 25 defects, was repeated in HSE06 in a cell about twice as large, at one k-point. In gaps over 2 eV the levels moved by 0.3% of the gap on average, the relaxation energies by 1.5% of their mean and the barriers by 5% of theirs. In narrower gaps those were 1.3%, 7% and 27%, the last mostly in a few cases. Cross-sections typically moved under twofold, but at worst by over 10⁵ (in Ge). By the later, fuller set of those repeats, about one in nine distances between the minima, and one in seven Huang–Rhys factors, moved by 10% or more. Searching 26 crossings in all coordinates changed their barriers by about 20% of their mean, and lowered 5 by over 0.1 eV. In a small cell, VASP's HSE06 repeated 172 sums of the two relaxation energies to 0.3% of their mean in the wider gaps, and to 0.5% in the narrower. In one more it ended in another electronic state, and was 55% higher. A barrier that rests on an extended curve is rough. Searching 61 defects again, with three times the random moves, found a lower state at 7 of their 183 stable charges (4%).", "definitions": "Q is the mass-weighted distance along the straight line from the higher charge's minimum (x = 0) to the lower's (x = 1). A charge's relaxation energy is its energy at the other's structure above its own minimum. Its phonon energy is from the cell's curvature along Q about that minimum, and its Huang–Rhys factor counts the phonons in its relaxation. A barrier on the curves is the least classical energy at which the two states meet, with the carrier at its band's edge. Tunnelling or a crossing off the line can make a real activation energy far lower, and a repulsive centre's field adds to it. Marcus's is (released − λ)²/4λ, for the mean relaxation energy λ, where the two are within twofold. A capture is inverted if it releases more than the final charge's relaxation energy. Light's energies are vertical ones, between the level and that band's edge. They're given where they lie in the gap and both charges keep the carrier on the defect, and don't show that it glows. A width is at half height, for a Gaussian. It takes one vibration along the line for all those in the cell, and so is narrower than they would give wherever soft and stiff ones both take part. A cross-section is for direct capture by many phonons alone, into one final structure, and is the coefficient over √(3kT/m), with the density-of-states mass. It leaves out capture through excited or hydrogen-like states, other vibrations, Auger capture and light, so a real one can be far larger. The carrier is taken to be in its band, though many oxides trap holes by themselves. A host's atom between the sites, with an empty site beside it, has sometimes just swung aside by about 1 Å, with its bonds whole. A small v is a vacancy.", "notes_with_values_in_HSE06_unless_they_name_another_method": ["In this host HSE06 traps a hole with no defect, about 0.24 eV from its band's edge. So a defect binds one only by as much as its level is deeper than that.", "Some of these results are doubtful; see the notes after them."], "band_gap_eV": {"HSE06": 4.21, "DD-r²SCAN": 5.54, "HISS": 5.39, "r²SCAN": 3.02}, "level_above_valence_band_eV": {"HSE06": 3.21, "DD-r²SCAN": 3.68, "HISS": 3.43, "r²SCAN": 2.68}, "distance_between_the_minima_u½Å": {"HSE06": 1.64, "DD-r²SCAN": 1.65, "HISS": 1.65, "r²SCAN": 1.58}, "longest_move_of_an_atom_Å": {"HSE06": 0.12, "DD-r²SCAN": 0.12, "HISS": 0.12, "r²SCAN": 0.11}, "part_of_each_relaxation_energy_from_ions_beyond_the_cell_eV": 0.3, "states": [{"charge": 2, "net_spin_μB": 0, "structure_in_HSE06": "One Ge lies on a 4-fold site of Ga, with 4 O at 1.75 to 1.78 Å. One Ti lies on a 6-fold site of Ga, with 6 O at 1.83 to 2.19 Å. Those two atoms are 3.54 Å apart.", "relaxation_energy_eV": {"HSE06": 1.09, "DD-r²SCAN": 1.15, "HISS": 1.19, "r²SCAN": 0.97}, "phonon_energy_meV": {"HSE06": 52, "DD-r²SCAN": 54, "HISS": 55, "r²SCAN": 50}, "Huang_Rhys_factor": {"HSE06": 19.0, "DD-r²SCAN": 20.0, "HISS": 20.0, "r²SCAN": 17.0}}, {"charge": 1, "net_spin_μB": 1, "structure_in_HSE06": "One Ge lies on a 4-fold site of Ga, with 4 O at 1.75 to 1.77 Å. One Ti lies on a 6-fold site of Ga, with 6 O at 1.96 to 2.19 Å. Those two atoms are 3.46 Å apart.", "relaxation_is_a_rough_one_from_an_extended_curve_in": "r²SCAN", "relaxation_energy_eV": {"HSE06": 1.11, "DD-r²SCAN": 1.21, "HISS": 1.25, "r²SCAN": 0.79}, "phonon_energy_meV": {"HSE06": 50, "DD-r²SCAN": 51, "HISS": 52, "r²SCAN": 45}, "Huang_Rhys_factor": {"HSE06": 20.0, "DD-r²SCAN": 21.0, "HISS": 22.0, "r²SCAN": 15.0}}], "electron_capture": {"reaction": "Ge_Ga–Ti_Ga(+2) + e⁻ → Ge_Ga–Ti_Ga(+1)", "centre": "attractive", "energy_released_eV": {"HSE06": 1.0, "DD-r²SCAN": 1.86, "HISS": 1.96, "r²SCAN": 0.35}, "barrier_rests_on_an_extended_curve_in": "r²SCAN", "barrier_on_the_curves_eV": {"HSE06": 0.0, "DD-r²SCAN": 0.09, "r²SCAN": 0.07}, "Marcus's_barrier_eV": {"HSE06": 0.0, "DD-r²SCAN": 0.1, "HISS": 0.11, "r²SCAN": 0.08}, "emitted_light_eV": {"DD-r²SCAN": 0.65, "HISS": 0.72}, "absorbed_light_that_frees_the_carrier_eV": {"HSE06": 2.09, "DD-r²SCAN": 3.01, "HISS": 3.15, "r²SCAN": 1.32}, "doubts_on_the_cross_section": "An attractive centre often captures much faster through its hydrogen-like states.", "direct_multiphonon_cross_section_at_300_K_cm²": {"HSE06": 3.6e-15, "DD-r²SCAN": 6e-16, "HISS": 4.4e-16, "r²SCAN": 4.1e-16}, "its_range_among_the_hybrids_in_decades": 0.9, "in_HSE06": {"coupling_eV_per_u½Å": 0.0095, "coupling_taken_at": "Ge_Ga–Ti_Ga(+1)", "Sommerfeld_factor_at_300_K": 15.0, "coefficient_at_300_K_cm³_per_s": 8e-08, "cross_section_cm²": {"150 K": 7.8e-15, "450 K": 2.1e-15}, "its_activation_energy_near_300_K_eV": -0.03}}, "hole_capture": {"reaction": "Ge_Ga–Ti_Ga(+1) + h⁺ → Ge_Ga–Ti_Ga(+2)", "centre": "repulsive", "energy_released_eV": {"HSE06": 3.21, "DD-r²SCAN": 3.68, "HISS": 3.43, "r²SCAN": 2.68}, "Marcus's_barrier_eV": {"HSE06": 1.01, "DD-r²SCAN": 1.32, "HISS": 1.0, "r²SCAN": 0.91}, "emitted_light_eV": {"HSE06": 2.12, "DD-r²SCAN": 2.53, "HISS": 2.24, "r²SCAN": 1.7}, "its_width_at_0_K_eV": {"HSE06": 0.58, "DD-r²SCAN": 0.6, "HISS": 0.61, "r²SCAN": 0.55}, "absorbed_light_that_frees_the_carrier_eV": {"DD-r²SCAN": 4.89, "HISS": 4.67}, "doubts_on_the_cross_section": "The coupling along the line is very weak, as it is where symmetry forbids it, so other vibrations, or a band just past the edge, may carry the capture. A point charge overstates the repulsion of so heavy or weakly screened a carrier.", "direct_multiphonon_cross_section_at_300_K_cm²": {"HSE06": "under 1e-24", "DD-r²SCAN": "under 1e-24", "HISS": "under 1e-24", "r²SCAN": "under 1e-24"}, "in_HSE06": {"coupling_eV_per_u½Å": 0.002, "coupling_taken_at": "Ge_Ga–Ti_Ga(+2)", "Sommerfeld_factor_at_300_K": 1.4e-05}}, "agreement_between_methods": {"the_level_lies": {"in the gap's upper half": "HSE06, DD-r²SCAN, HISS and r²SCAN"}, "the_lower_barrier_on_the_curves_is": {"the electron's": "HSE06, DD-r²SCAN, HISS and r²SCAN"}, "the_electron's_capture_is": {"not inverted": "HSE06 and r²SCAN", "inverted": "DD-r²SCAN and HISS"}, "the_hole's_capture_is": {"inverted": "HSE06, DD-r²SCAN, HISS and r²SCAN"}, "range_of_λ_among_the_hybrids_as_percent_of_its_mean": 10}, "atoms_in_HSE06": {"orbital_that_takes_the_carrier": "By Löwdin's projections at x = 0.5 and one k-point, which can make like atoms differ, it has 86% on Ti1 (mostly d), and 0% on the half of the atoms that is furthest from the defect.", "bonds_and_near_distances_that_change_most_Å_from_+2_to_+1": ["O5–Ti1 1.832 → 1.991", "O6–Ti1 1.871 → 2.008", "Ga1–O5 2.057 → 1.933", "O6–Ga2 2.008 → 1.915", "Ga3–O5 1.886 → 1.829", "Ga4–O6 1.889 → 1.834"], "columns": "atom | place at x = 0, in Å from the defect's middle | move to x = 1, in Å | moments at x = 0 and 1, in μB | Bader charges likewise", "nearest_atoms": ["Ge1 | 0.75 0.77 -1.40 | 0.00 0.01 0.00 | 0.00 0.00 | 2.52 2.52", "Ti1 | -0.75 -0.77 1.40 | 0.02 0.02 -0.08 | 0.00 0.87 | 2.45 2.10", "O1 | 0.29 0.77 -3.09 | 0.01 0.01 -0.01 | 0.00 0.00 | -1.32 -1.32", "O2 | 1.68 2.24 -1.11 | 0.01 0.01 -0.01 | 0.00 0.00 | -1.32 -1.32", "O3 | 1.69 -0.68 -1.11 | -0.02 0.00 0.00 | 0.00 0.00 | -1.32 -1.33", "O4 | -0.53 0.75 -0.16 | -0.01 0.08 -0.02 | 0.00 0.01 | -1.34 -1.35", "O5 | -1.05 -2.21 2.50 | -0.04 -0.10 0.00 | 0.00 0.02 | -1.26 -1.34", "O6 | -1.03 0.74 2.46 | -0.04 0.11 0.02 | 0.00 0.02 | -1.28 -1.34", "O7 | 1.16 -0.74 1.63 | 0.05 0.01 0.01 | 0.00 0.00 | -1.30 -1.34", "O8 | -2.61 -0.71 0.68 | -0.04 0.00 -0.05 | 0.00 0.00 | -1.33 -1.36", "O9 | -0.58 -2.22 -0.08 | -0.01 -0.10 -0.03 | 0.00 0.02 | -1.34 -1.36", "Ga1 | -0.73 -3.84 1.28 | -0.01 0.03 0.04 | 0.00 0.01 | 2.05 2.05", "Ga2 | -0.75 2.38 1.32 | 0.00 -0.01 0.03 | 0.00 0.01 | 2.05 2.05", "Ga3 | -0.62 -2.26 4.34 | -0.02 -0.01 -0.06 | 0.00 0.01 | 1.99 1.98", "Ga4 | -0.63 0.79 4.31 | -0.01 0.01 -0.04 | 0.00 0.01 | 1.99 1.98"]}, "curves_in_HSE06": {"columns": "x | Q in u½Å | the cell's energy in eV above its own minimum, of Ge_Ga–Ti_Ga(+2) | of Ge_Ga–Ti_Ga(+1). Brackets mark a point that the curve leaves out, as one charge's electrons are changing their state there or before it, and a dash one that wasn't obtained.", "points": ["-1.57 | -2.56 | 2.628 | –", "-1.19 | -1.94 | 1.423 | –", "-0.80 | -1.32 | 0.619 | –", "-0.41 | -0.67 | 0.153 | (1.241)", "0.00 | 0.00 | 0.000 | 0.816", "0.25 | 0.41 | 0.053 | 0.458", "0.50 | 0.82 | 0.207 | 0.201", "0.75 | 1.23 | 0.454 | 0.050", "1.00 | 1.64 | 0.790 | 0.000", "1.42 | 2.32 | 1.537 | 0.135", "1.88 | 3.08 | 2.624 | 0.594", "2.36 | 3.87 | 4.017 | 1.397", "2.87 | 4.69 | 5.777 | 2.600"]}, "host_crystal": {"primitive_cell_Å": ["0.0000 3.0398 0.0000", "-1.3888 0.0000 5.6410", "6.1283 -1.5199 0.0022"], "supercell_matrix": [[-2, -2, -1], [-4, 1, 0], [1, -1, -2]], "nearest_image_Å": 12.6, "means_over_directions_in_r²SCAN": {"optical_permittivity": 3.78, "static_permittivity": 11.0, "mean_longitudinal_optical_phonon_meV": 80}, "masses_of_one_band_and_valley_in_HSE06": {"electron": {"density_of_states": 0.27, "harmonic_mean": 0.27}, "hole": {"density_of_states": 3.7, "harmonic_mean": 3.6}}}, "notes_on_the_results": {"notes_with_values_in_HSE06_unless_they_name_another_method": ["This Ge_Ga–Ti_Ga(+1) lies 0.03 eV above the lowest that was found at that charge. The level between the two charges' lowest states is at 3.17 eV from the valence band's edge.", "In the search for starts this pair at +2 lay above its separated parts at every Fermi level, so there it isn't bound, and would last only while they can't move.", "When the lowest Ge_Ga–Ti_Ga(+1) was given a hole, it relaxed to a state 0.18 eV above the lowest Ge_Ga–Ti_Ga(+2)."]}, "run_times": ["HSE06 relaxation and search for lower electronic states in our DFT code, 4 runs (170 atoms): 23 to 49 s each on one H100.", "HSE06 in our DFT code: both charges' relaxations, the points of both curves, and the searches for lower electronic states (170 atoms): 204 s on one H100.", "HSE06 relaxation of the perfect supercell, and band edges in the primitive cell, in our DFT code (170 atoms): 19 s on one H200.", "HSE06 electron–phonon couplings with the band edges in our DFT code (170 atoms): 179 s on one H100.", "DD-r²SCAN in our DFT code: both charges' relaxations, the points of both curves, and the searches for lower electronic states (170 atoms): 307 s on one H100.", "DD-r²SCAN relaxation of the perfect supercell, and band edges in the primitive cell, in our DFT code (170 atoms): 17 s on one H200.", "HISS in our DFT code: both charges' relaxations, the points of both curves, and the searches for lower electronic states (170 atoms): 339 s on one H100.", "HISS relaxation of the perfect supercell, and band edges in the primitive cell, in our DFT code (170 atoms): 51 s on one H200.", "r²SCAN in our DFT code: both charges' relaxations, the points of both curves, and the searches for lower electronic states (170 atoms): 1,004 s on 32 vCPUs (Intel Xeon 6975P-C).", "r²SCAN relaxation of the perfect supercell, and band edges in the primitive cell, in our DFT code (170 atoms): 20 s on 32 vCPUs (AMD EPYC)."]}